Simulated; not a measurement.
{"material": "amorphous SiO₂/largely crystalline HfO₂ with an oxide layer of 50% Ga and 50% Gd", "family": "dipole layers between amorphous silica and largely crystalline hafnia", "design": {"dopant": "Ga", "codopant": "Gd", "share": 50}, "added_cations_1e14_per_cm2": {"Ga": 3.63, "Gd": 3.63}, "method": "Learned potentials made this structure. NEP89 quenched the two films, and PET-MAD relaxed them, and then, with every mass set to 25 u, melted the middle of the stack at 5000 K, held it at 3200 K for 4.5 ps, cooled it to 1400 K in 9 ps and then to 100 K, and relaxed it. r²SCAN in VASP at 420 eV (PAW, Γ point, dipole correction) then relaxed it for up to 12 steps, towards 0.12 eV/Å. Atoms tagged 0 stayed where the potentials put them, and those tagged 2 moved as one body. A threshold shift is the vacuum step of a blank, which is the same stack with a layer of HfO₂, less this stack's. The learned potential is poor for open 4f shells, so it melted Y in place of Gd, and only the DFT relaxation tells the two apart. There Gd is trivalent, with its 4f electrons held in the core, so their levels are left out of the gap. Our DFT code has no PAW file of Eu, Gd or Yb with 4f in the core, so VASP calculated these cells. The undoped ones are our DFT code's.", "check_against_measurements": "This method missed its check: for six elements, differences between mean shifts were 0.32 V off, where 0.25 was allowed and predicting no change gives 0.44. That supports a large change's direction, and not its size. The other quantities are unchecked. No measured shift was compared for Ga. Measured with Gd alone, in other stacks: about −0.35 V from a cap of unknown dose, though +0.11 V without the gate's silicon overlayer (Caraveo-Frescas et al., Applied Physics Letters, 2012).", "limits": "There is no silicon channel, gate metal or fixed charge, and the layer was put at the interface by hand. The potentials have no explicit long-range electrostatics. PET-MAD's energies favour large dipoles more than r²SCAN's do, so it probably exaggerates differences between layers. The slab's free faces can set its gap. The melt's height is fixed by an assumed volume for each oxide, which the added thickness mostly repeats.", "note": "This is one small glass. Its step scatters from glass to glass by 0.6 to 1.2 V, depending on the layer, so only the mean of many is a prediction. A state's shares are of its weight inside VASP's PAW spheres, and another division would give other shares.", "zero_of_the_shifts": "The blank only adds HfO₂ to HfO₂, which should shift nothing, yet its vacuum step lies 0.26 ± 0.05 V from that of the stack with no layer, for an unknown cause. So the zero of these shifts is unsure by about that much, and those from the blank were mostly more negative than the measured ones. This layer's mean shift is negative from the blank and positive from the stack with no layer, so the calculation doesn't show which way it moves a threshold.", "threshold_shift_of_all_cells_V": {"mean": -0.247, "standard_error": 0.072, "cells": 127, "mean_from_the_stack_with_no_layer": 0.017}, "r2SCAN": {"vacuum_step_hafnia_less_silica_eV": -1.124, "slab_gap_eV": 4.011, "highest_filled_state_shares": {"Si": 0.01, "O": 0.91, "Hf": 0.0, "Ga": 0.06, "Gd": 0.01}, "lowest_empty_state_shares": {"Si": 0.03, "O": 0.29, "Hf": 0.23, "Ga": 0.16, "Gd": 0.29}, "threshold_shift_V": -0.671, "largest_force_left_eV_per_angstrom": 0.304, "dopants": {"Ga": {"effective_coordination_number": 3.86, "oxygen_bond_angstrom": 1.85, "share_of_its_oxygens_on_Si": 0.43, "share_of_its_oxygens_on_Hf": 0.5}, "Gd": {"effective_coordination_number": 5.16, "oxygen_bond_angstrom": 2.305, "share_of_its_oxygens_on_Si": 0.37, "share_of_its_oxygens_on_Hf": 0.68}}, "Si_O_Si_bridges": 42, "oxygens_on_one_Si": 12, "O_O_bonds": 0}, "structure_from_the_learned_potentials": {"cell_angstrom": [10.5, 10.5, 29.0], "elements": "Si O O Si O O Si O O O O O O O O O O O Si Si O Si O O O O Si Si O O Si O O Si Si O Si O Si Si O O O O Si Si O O O O O O O Si Si O O O Si Si Si O O Si O O O Si O O O Si O O O O Hf O O O O Hf O O O O Hf O O O O O O Hf O Hf O O Hf O O O O Hf Hf Hf Hf Hf O Hf Hf Hf Hf O Hf Hf Hf O Hf O O O O Hf O Hf O O O O O O O O O O Hf O O Hf O Hf O O O O O Ga O O Gd O Ga O O Gd O O O Ga Gd Ga Gd O", "tags": "00100110100011011001000010011011101100100111100001101101110010010111010111121121111211222212122221221222112121112122112211122111221212221122211211111111111111111111", "positions_angstrom": [[9.808, 4.388, 6.221], [6.827, 3.411, 8.015], [0.467, 9.007, 10.079], [0.954, 9.727, 6.669], [6.502, 7.398, 5.673], [5.669, 9.532, 10.244], [2.971, 4.486, 9.431], [2.878, 5.903, 8.577], [7.776, 7.709, 9.998], [0.759, 0.532, 5.683], [5.803, 4.938, 6.225], [9.678, 7.114, 7.677], [6.18, 7.707, 12.145], [5.134, 1.253, 11.683], [9.866, 4.404, 7.836], [3.113, 8.4, 9.276], [9.74, 9.863, 12.248], [4.779, 7.23, 7.51], [6.358, 0.833, 6.657], [7.382, 1.265, 16.383], [8.28, 4.0, 5.827], [10.03, 7.358, 6.113], [0.396, 3.266, 5.728], [7.738, 0.859, 7.555], [5.12, 6.91, 9.99], [0.888, 8.255, 5.987], [6.811, 3.658, 6.419], [10.311, 10.272, 10.806], [2.432, 8.318, 12.355], [4.859, 0.7, 7.373], [10.433, 4.276, 9.356], [1.033, 4.96, 12.528], [6.056, 3.71, 10.732], [3.263, 0.778, 7.807], [5.782, 3.156, 9.207], [3.23, 4.672, 11.052], [3.914, 7.117, 8.853], [10.159, 9.804, 7.691], [6.115, 2.544, 11.928], [6.037, 6.415, 6.868], [4.265, 3.652, 8.834], [10.087, 2.267, 12.775], [6.002, 1.565, 9.419], [1.504, 3.813, 9.268], [2.517, 4.348, 12.514], [0.844, 1.93, 6.533], [7.196, 6.24, 8.027], [6.655, 10.052, 5.676], [10.175, 5.834, 5.547], [1.061, 0.51, 13.832], [10.321, 5.644, 10.288], [2.39, 1.992, 7.096], [10.091, 7.085, 12.728], [5.031, 0.526, 10.194], [7.415, 8.677, 6.07], [7.722, 2.231, 12.02], [9.593, 3.182, 10.252], [3.551, 0.692, 9.461], [9.21, 0.554, 8.202], [8.287, 7.394, 8.445], [1.13, 1.575, 12.63], [6.299, 2.237, 5.812], [8.869, 8.301, 5.426], [10.196, 5.719, 11.967], [10.222, 1.77, 7.733], [8.932, 4.662, 12.299], [8.106, 0.514, 17.657], [6.225, 8.007, 10.549], [7.6, 8.695, 7.712], [9.166, 0.406, 9.816], [2.43, 9.941, 7.337], [9.07, 3.114, 11.791], [2.65, 5.714, 19.941], [9.223, 4.684, 16.009], [0.775, 7.974, 18.464], [6.059, 9.082, 23.563], [5.63, 3.81, 18.3], [8.427, 7.288, 17.539], [2.56, 9.084, 23.565], [9.637, 9.433, 15.191], [3.472, 6.835, 17.566], [7.753, 5.975, 15.98], [9.665, 2.468, 18.664], [4.305, 6.679, 21.561], [1.567, 3.428, 15.788], [6.798, 5.354, 17.627], [4.303, 2.681, 23.137], [9.557, 6.643, 23.522], [0.807, 9.404, 21.752], [2.557, 3.83, 23.575], [4.326, 2.187, 18.396], [6.054, 1.388, 23.508], [4.127, 4.02, 16.602], [2.557, 0.019, 22.032], [0.799, 1.433, 21.552], [6.059, 0.019, 22.035], [4.303, 1.428, 21.551], [4.687, 9.021, 14.415], [9.558, 0.023, 22.038], [9.559, 9.086, 23.57], [9.455, 5.645, 19.853], [4.308, 9.402, 21.746], [7.807, 1.432, 21.556], [4.309, 7.935, 23.142], [0.733, 1.12, 19.273], [7.971, 1.369, 19.482], [0.804, 2.681, 23.142], [10.499, 3.596, 17.081], [6.052, 3.83, 23.565], [0.808, 6.257, 19.368], [7.55, 6.438, 19.228], [9.09, 0.364, 13.912], [7.81, 7.935, 23.142], [5.672, 3.373, 13.23], [6.055, 5.27, 22.041], [2.556, 5.27, 22.047], [4.322, 0.319, 19.164], [6.179, 0.265, 19.858], [0.808, 7.937, 23.147], [9.555, 1.39, 23.512], [0.935, 5.234, 17.642], [2.511, 0.432, 19.962], [8.584, 1.688, 15.393], [9.557, 5.273, 22.048], [7.81, 6.681, 21.56], [2.351, 8.743, 17.39], [9.555, 0.079, 19.903], [6.995, 3.026, 19.336], [7.808, 4.155, 21.755], [7.811, 9.404, 21.749], [5.729, 5.316, 19.816], [2.557, 6.642, 23.518], [3.668, 8.862, 19.037], [2.553, 1.388, 23.503], [0.806, 4.156, 21.76], [6.06, 6.639, 23.512], [4.35, 6.999, 19.43], [6.19, 7.809, 19.344], [4.302, 4.152, 21.75], [7.805, 2.684, 23.142], [9.554, 3.832, 23.574], [3.007, 2.294, 16.731], [3.545, 0.041, 17.011], [0.803, 6.684, 21.564], [1.818, 7.82, 15.683], [0.905, 10.351, 17.682], [1.626, 2.53, 18.173], [2.071, 8.546, 10.684], [6.209, 4.927, 15.086], [6.516, 2.651, 16.65], [0.848, 8.602, 13.731], [2.284, 2.727, 12.659], [5.421, 3.258, 15.148], [7.056, 7.189, 14.525], [4.224, 1.791, 15.102], [9.499, 9.244, 17.331], [7.336, 10.228, 13.499], [1.029, 0.865, 11.152], [6.361, 0.099, 16.023], [6.388, 8.748, 13.765], [2.552, 5.606, 15.973], [4.676, 10.5, 15.393], [5.641, 5.724, 13.188], [3.429, 5.08, 13.678]]}, "structure_after_r2SCAN": {"cell_angstrom": [10.5, 10.5, 29.0], "elements": "Si O O Si O O Si O O O O O O O O O O O Si Si O Si O O O O Si Si O O Si O O Si Si O Si O Si Si O O O O Si Si O O O O O O O Si Si O O O Si Si Si O O Si O O O Si O O O Si O O O O Hf O O O O Hf O O O O Hf O O O O O O Hf O Hf O O Hf O O O O Hf Hf Hf Hf Hf O Hf Hf Hf Hf O Hf Hf Hf O Hf O O O O Hf O Hf O O O O O O O O O O Hf O O Hf O Hf O O O O O Ga O O Gd O Ga O O Gd O O O Ga Gd Ga Gd O", "tags": "00100110100011011001000010011011101100100111100001101101110010010111010111121121111211222212122221221222112121112122112211122111221212221122211211111111111111111111", "positions_angstrom": [[9.808, 4.388, 6.221], [6.827, 3.411, 8.015], [0.331, 8.88, 10.101], [0.954, 9.727, 6.669], [6.502, 7.398, 5.673], [5.637, 9.529, 10.152], [2.958, 4.482, 9.414], [2.878, 5.903, 8.577], [7.761, 7.719, 9.992], [0.759, 0.532, 5.683], [5.803, 4.938, 6.225], [9.678, 7.114, 7.677], [6.06, 7.755, 12.091], [5.068, 1.256, 11.643], [9.866, 4.404, 7.836], [3.075, 8.378, 9.306], [9.623, 9.907, 12.213], [4.779, 7.23, 7.51], [6.358, 0.833, 6.657], [6.843, 1.296, 16.082], [8.28, 4.0, 5.827], [10.03, 7.358, 6.113], [0.396, 3.266, 5.728], [7.738, 0.859, 7.555], [5.119, 6.882, 9.969], [0.888, 8.255, 5.987], [6.811, 3.658, 6.419], [10.243, 10.212, 10.763], [2.219, 7.798, 12.292], [4.859, 0.7, 7.373], [10.392, 4.242, 9.354], [0.864, 4.901, 12.417], [6.076, 3.7, 10.709], [3.263, 0.778, 7.807], [5.78, 3.147, 9.198], [3.197, 4.703, 11.042], [3.914, 7.117, 8.853], [10.159, 9.804, 7.691], [6.052, 2.539, 11.911], [6.037, 6.415, 6.868], [4.265, 3.652, 8.834], [10.028, 2.154, 12.734], [5.989, 1.555, 9.4], [1.481, 3.824, 9.284], [2.344, 4.3, 12.412], [0.844, 1.93, 6.533], [7.196, 6.24, 8.027], [6.655, 10.052, 5.676], [10.175, 5.834, 5.547], [1.224, 0.418, 13.74], [10.174, 5.622, 10.234], [2.39, 1.992, 7.096], [9.853, 7.037, 12.652], [5.004, 0.521, 10.167], [7.415, 8.677, 6.07], [7.661, 2.174, 12.046], [9.577, 3.117, 10.241], [3.527, 0.708, 9.445], [9.21, 0.554, 8.202], [8.287, 7.394, 8.445], [1.091, 1.479, 12.559], [6.299, 2.237, 5.812], [8.869, 8.301, 5.426], [10.018, 5.677, 11.906], [10.222, 1.77, 7.733], [8.812, 4.582, 12.256], [7.357, 0.439, 17.389], [6.204, 8.024, 10.514], [7.6, 8.695, 7.712], [9.107, 0.375, 9.798], [2.43, 9.941, 7.337], [9.021, 3.048, 11.773], [2.033, 5.698, 19.674], [8.716, 4.691, 15.683], [0.225, 7.957, 18.241], [5.441, 9.066, 23.271], [5.066, 3.806, 18.072], [7.918, 7.261, 17.374], [1.942, 9.068, 23.273], [9.262, 9.517, 14.986], [2.902, 6.827, 17.377], [7.264, 5.985, 15.833], [9.024, 2.392, 18.298], [3.687, 6.663, 21.268], [1.014, 3.373, 15.518], [6.408, 5.225, 17.472], [3.685, 2.665, 22.845], [8.939, 6.627, 23.23], [0.189, 9.388, 21.46], [1.939, 3.814, 23.282], [3.751, 2.179, 18.163], [5.436, 1.372, 23.216], [3.564, 4.023, 16.437], [1.939, 0.003, 21.739], [0.181, 1.417, 21.26], [5.441, 0.003, 21.743], [3.685, 1.412, 21.259], [4.227, 9.078, 14.086], [8.94, 0.007, 21.746], [8.941, 9.07, 23.277], [8.87, 5.606, 19.611], [3.69, 9.386, 21.454], [7.189, 1.416, 21.263], [3.691, 7.919, 22.849], [0.134, 1.141, 19.014], [7.348, 1.338, 19.188], [0.186, 2.665, 22.85], [9.915, 3.526, 16.742], [5.434, 3.814, 23.272], [0.212, 6.21, 19.079], [6.987, 6.414, 19.01], [8.71, 0.408, 13.717], [7.192, 7.919, 22.85], [5.531, 3.395, 13.154], [5.437, 5.254, 21.748], [1.938, 5.254, 21.755], [3.722, 0.364, 18.963], [5.573, 0.232, 19.608], [0.19, 7.921, 22.854], [8.937, 1.375, 23.22], [0.306, 5.18, 17.373], [1.886, 0.411, 19.696], [8.187, 1.698, 15.254], [8.939, 5.257, 21.756], [7.192, 6.665, 21.267], [1.802, 8.774, 17.219], [8.952, 0.072, 19.607], [6.346, 2.968, 19.15], [7.19, 4.139, 21.462], [7.193, 9.388, 21.457], [5.113, 5.312, 19.549], [1.939, 6.626, 23.226], [3.122, 8.889, 18.793], [1.935, 1.372, 23.21], [0.188, 4.141, 21.468], [5.442, 6.624, 23.22], [3.77, 7.013, 19.186], [5.603, 7.768, 19.035], [3.684, 4.136, 21.457], [7.187, 2.668, 22.849], [8.936, 3.816, 23.282], [2.454, 2.281, 16.5], [2.997, 0.065, 16.734], [0.185, 6.668, 21.272], [1.336, 7.831, 15.538], [0.365, 10.35, 17.466], [1.03, 2.524, 17.908], [1.924, 8.298, 10.653], [5.634, 5.07, 14.985], [5.981, 2.661, 16.406], [0.61, 8.615, 13.598], [2.169, 2.688, 12.461], [4.875, 3.358, 14.953], [6.658, 7.322, 14.519], [3.67, 1.895, 14.865], [8.936, 9.26, 17.128], [7.053, 10.229, 13.172], [0.975, 0.768, 11.077], [5.864, 0.216, 15.427], [6.03, 8.86, 13.696], [2.003, 5.61, 15.769], [4.075, 10.575, 15.063], [5.24, 5.827, 13.011], [3.172, 4.959, 13.651]]}, "run_times": ["melt and quench of 2 cells with the learned potential PET-MAD, 64 runs (164 atoms): 2,057 to 6,006 s each on 4 vCPUs (AMD EPYC, Intel Xeon).", "r²SCAN relaxation in VASP, 128 runs (164 atoms): 803 to 10,857 s each on 16 vCPUs (AMD EPYC, Intel Xeon).", "HSE06 single point in VASP, 4 runs (164 atoms): 1,574 to 2,315 s each on 16 vCPUs (AMD EPYC, Intel Xeon)."]}